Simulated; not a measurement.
{"formula": "La6RuPdPt2", "space_group": "R3", "property": "orbital make-up of the electronic states", "method": {"name": "r²SCAN, with Löwdin's projections of the states", "program": "our DFT code", "known_error": "In our tests on 61 crystals, our DFT code and VASP agreed within 0.05 eV on a centre and 1 point on a share nine times in ten, but another choice of orbitals often changes a share by 10 to 60% of itself, and typically moves a centre by 0.1 eV, or by 0.3 for an early metal's d and 0.7 for a metal's p."}, "notes": ["Our DFT code projects the states on free atoms' orbitals, made orthogonal by Löwdin's method, and our own script averages over energy, so counts and shares are approximate.", "A shell's centre is the mean energy of the middle 80% of its filled states, over all its element's atoms, and its marks are the means around their 10% and 90% points. Its count includes its share of the bonds, so a formally empty shell has one too.", "Energies are from the Fermi level, and states are counted down to −12 eV, or −17 for La 5d. A shell may have gaps between its marks, so its centre is a mean and needn't be a level. Weight in a distant band can pull a mark far out, and the centre too.", "Densities of states are of both spins, and are converged to about 5%, except beside narrow peaks and in dips. Those at the Fermi level are averaged over about 0.1 eV, so beside a steep edge they take in its tail.", "The rest of the states lies in shells that aren't named, such as most elements' outer s, or in no orbital, as between the atoms. Most metals' empty p shells aren't projected on, so their neighbours' counts and shares take in part of that weight.", "The d shell of La is wide enough to take in part of the neighbours' states, so its weight in the filled states and at the Fermi level can be too high.", "The f shell of La is empty in the free atom, so its count is mixed in from other states, and its weight in the filled states and at the Fermi level depends much on the projection.", "These states are calculated without spin–orbit coupling, which would split Pt 5d."], "structure": {"cell": {"a": 7.252, "c": 20.222}, "sites": [["La", "9b", 0.0008, 0.667, 0], ["La", "9b", 0.0062, 0.3557, 0.506], ["Ru", "3a", 0, 0, 0.9238], ["Pd", "3a", 0, 0, 0.4282], ["Pt", "3a", 0, 0, 0.0833], ["Pt", "3a", 0, 0, 0.5802]], "relaxed_in": "r²SCAN", "starting_structure": "a calculated one from the Alexandria database"}, "values": {"filled_shells": {"La 5d": {"electrons_per_atom": 2.0, "centre_eV": -2.06, "lower_mark_eV": -4.2, "upper_mark_eV": -0.3}, "La 4f": {"electrons_per_atom": 0.2, "centre_eV": -2.17, "lower_mark_eV": -4.0, "upper_mark_eV": -0.2}, "Ru 4d": {"electrons_per_atom": 7.4, "centre_eV": -2.0, "lower_mark_eV": -2.7, "upper_mark_eV": -1.5}, "Pd 4d": {"electrons_per_atom": 9.2, "centre_eV": -3.45, "lower_mark_eV": -4.2, "upper_mark_eV": -2.9}, "Pt 5d": {"electrons_per_atom": 8.9, "centre_eV": -3.83, "lower_mark_eV": -4.3, "upper_mark_eV": -3.0}}, "states_at_the_fermi_level_per_eV_per_atom": 0.78, "mean_states_per_eV_per_atom_in_ranges_from_the_fermi_level": {"−1.5 to 0 eV": 0.54, "−0.3 to 0 eV": 0.63, "0 to 0.3 eV": 0.81, "0 to 1.5 eV": 1.3}, "shares_at_the_fermi_level_percent": {"La 5d": 65, "La 4f": 7, "Ru 4d": 3, "Pt 5d": 3, "Pd 4d": 1, "the rest": 21}, "states_at_the_fermi_level_per_eV_per_atom_of_its_element": {"La 5d": 0.84, "La 4f": 0.086, "Ru 4d": 0.24, "Pd 4d": 0.11, "Pt 5d": 0.11}}, "ground_state": {"method": "r²SCAN", "program": "our DFT code", "energy_above_hull_meV_per_atom": 66, "magnetic_order": "none"}, "notes_on_the_results": {"notes": ["Within 1.5 eV of the Fermi level the density of states, per eV and atom and averaged over about 0.1 eV, is highest (1.80) at the upper end of that range. Within 1.5 eV of the Fermi level it is lowest (0.37) at −1.40 eV."]}, "run_times": {"this_property": ["Our DFT code, r²SCAN single point with density of states (10 atoms, 6×6×6 k-mesh, 11×11×11 k-mesh for the density of states): 85 s on 16 vCPUs (AMD EPYC)."]}}